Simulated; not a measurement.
{"title": "First ligand exchange, on hydroxylated α-Al₂O₃(0001), with 15.3 bridging OH per nm²: SiMe₄ binds at O–H and loses Me as CH₄", "sort": "first ligand exchange", "process": "Steps of this sort occur in a precursor's half-cycle of atomic layer deposition. These molecules and this surface are one of many combinations that were calculated for comparison, and need not be a working process.", "equation": "O–H* + SiMe₄ → O–SiMe₃* + CH₄", "notation": "A star marks what is bound to the surface. Me is methyl.", "surface": "hydroxylated α-Al₂O₃(0001), with 15.3 bridging OH per nm²", "molecules": ["SiMe₄, tetramethylsilane", "CH₄, methane"], "series": [{"series": "on several surfaces: SiMe₄ binds at X–H and loses Me as CH₄", "what_changes": "the surface", "here": "hydroxylated α-Al₂O₃(0001), with 15.3 bridging OH per nm²"}, {"series": "on hydroxylated α-Al₂O₃(0001), with 15.3 bridging OH per nm²: MMe₄ binds at O–H and loses Me as CH₄", "what_changes": "the central atom M", "here": "Si"}, {"series": "on hydroxylated α-Al₂O₃(0001), with 15.3 bridging OH per nm²: SiL₄ binds at O–H and loses L as HL", "what_changes": "the ligand L", "here": "Me"}], "method": {"slab": "The slab was cut from the bulk crystal, with 4 Al–O₃–Al layers, of which the lowest is held. Each outer Al was replaced by three H. Its back is bare and relaxed. The cell has r²SCAN+rVV10's own lattice constants. For this record DFT relaxed all but the 35 held atoms of the slab's 154 (Al₄₉H₂₁O₈₄), in a periodic cell of 12.58 by 12.58 Å at 120° (1.37 nm²) that is 25 Å high. Any DFT that went into making the slab beforehand, as for its lattice constants, was done in our DFT code, another plane-wave PAW code.", "dft": "Plane-wave PAW DFT in VASP 6.6.1, with a cutoff of 500 eV, the Γ point alone, Gaussian smearing of 0.01 eV and a dipole correction. Each gas is one molecule in a box, at the same cutoff. The PAW datasets are VASP's Al, C_GW_new, H_GW, O_GW_new and Si, whose projectors are applied in real space on slabs. Structures were converged on r²SCAN+rVV10's own forces, to 0.03 eV/Å unless a doubt says otherwise, by our optimiser, in which a learned potential only chooses the next point. Each energy is then a single point from a fresh start, with its total moment held at a whole number. Where a closed shell on a slab had orbitals that polarise easily, or a narrow gap, a start with opposed moments was tried too, and a triplet if that won, if the gap was narrow or, in r²SCAN+rVV10, if one atom had filled and empty levels close together. A molecule with a small gap was tried at other total moments. Other methods began from r²SCAN+rVV10's moments, and on a slab kept an open shell's total. The lowest state is given, and that search can miss a lower one. The values in HSE06-D3(BJ), rev-vdW-DF2 and RPBE are such single points on r²SCAN+rVV10's structures, and not those methods' own minima or saddles. RPBE has no dispersion term, so can put a state that dispersion binds, as it does a large adsorbed molecule, far too high. Short launches in RPBE start each run, seed its spins, and print the charges of r²SCAN+rVV10's orbitals, which they then hold still. Their energies and forces, of which VASP can warn, aren't used.", "search": "Paths were searched with the potential PET-MAD (PET-MAD-S 1.6, learned from r²SCAN without spin), with D3(BJ) added. From 18 choices of reacting atoms it relaxed 216 poses with the bonds half made, tried to climb from 32 of them to saddles, and drove the bonds from 20 other starts, and found 18 paths, repeats included. The choices were of these sorts: at an OH bonded to two Al, with that group's own hydrogen; at an OH bonded to two Al, with the proton of a neighbour, an OH bonded to two Al. A second learned potential made 189 further searches for saddles and relaxed 200 poses of the adsorbed gas. The path that is given began as the second potential's proposal. 5 of the lowest paths were then tried in DFT. The record gives one that runs downhill from the gas if there is one, and otherwise the lowest, preferring those without side reactions. Each saddle has a negative curvature in DFT, and was followed down on both sides. A lower path, or another reaction altogether, may exist. Any barrier between the gas and the path's start wasn't searched for in DFT.", "zero_point_terms": "They are harmonic, from the vibrations of 15 atoms at and around the reacting bonds, with all the others held. Each is for r²SCAN+rVV10's own states, and needn't suit a method whose value is between others. None is given for a value whose free molecule isn't wholly among those atoms. DFT's are from central differences of 0.03 Å, which soften the turning of an X–H, so that a free H₂'s or HF's reads up to about 200i cm⁻¹. "}, "known_errors": ["This sort of step missed our check against measurements. Against 4 measured apparent activation energies, of silanes with silica's OH and of water with Al–CH₃, with zero-point terms added, r²SCAN+rVV10 was off by 0.27 eV on average (31% of their mean size), and too low in 2. On the same structures the error was 0.26 eV (30%) in HSE06-D3(BJ), 0.28 eV (33%) in rev-vdW-DF2, 0.48 eV (56%) in RPBE. Of 5 differences over 0.3 eV between those cases, r²SCAN+rVV10 had the right sign in 3, and was off by 0.45 eV (55%) on average. One reference was measured in supercritical CO₂, and one is our slope through two measured rates. No barrier of a metal precursor, or on a nitride, was checked. As a rough test of energies, one molecule's ligand exchanges in r²SCAN+rVV10 released this share of a whole cycle's measured heat, which includes the film's condensation: 72% for Al₂O₃. These checks, and any counts of repeated searches, are from calculations in our DFT code, another code. On our DFT code's structures for 81 cases, VASP's barriers and energies differed from that code's by a mean 0.016 eV in r²SCAN+rVV10 (1.4% of their mean size), by 0.009 eV or less in HSE06-D3(BJ) and RPBE (under 1%), and by 0.031 eV in rev-vdW-DF2 (3%). In the 38 quickest of 64 cases that were repeated whole, r²SCAN+rVV10's values differed by a median 0.013 eV (1%). But three of those searches ended with another path or site, and had values up to fourfold, or 1.5 eV, apart.", "In 97 random steps of this kind, searched with one potential, a second search with twice the tries found a path more than 0.1 eV lower, or one with no barrier, in 16, where barriers averaged 0.9 eV. Three slower ones hadn't ended, and neither search can find a mechanism that wasn't among its routes.", "In our DFT code, a finer k-mesh moved barriers and reaction energies by under 0.01 eV on average (under 1%), and by 0.17 eV at most.", "Energies are electronic ones, extrapolated to no smearing, with no zero-point, thermal or entropy terms and no spin–orbit coupling. They hold for this slab and coverage, and the slab's size wasn't varied for this case."], "reacting_bonds": {"site_and_mechanism": "at an OH bonded to two Al, with the proton of a neighbour, an OH bonded to two Al", "bonds_to_form": ["H135–C156", "Si155–O128"], "bonds_to_break": ["O114–H135", "Si155–C156"]}, "outcome": "Two saddles were found on the path.", "values": [{"quantity": "barrier", "definition": "The energy of saddle 1 less that of the adsorbed complex. It's the path's largest rise from a minimum to a later saddle. The path itself starts 0.12 eV above the latter, and no barrier between those two was calculated. In RPBE, another of the path's saddles or minima gives a larger value, which is the one given.", "eV": {"r²SCAN+rVV10": 2.36, "HSE06-D3(BJ)": 2.37, "rev-vdW-DF2": 2.29, "RPBE": 3.14}, "agreement": "The slab's 3 methods with dispersion span 0.08 eV, or 3% of r²SCAN+rVV10's value.", "zero_point_term_to_add_eV": {"r²SCAN+rVV10": -0.03}}, {"quantity": "saddle's energy from the gas", "definition": "The energy of saddle 1 less that of the reactants apart. It's negative where the saddle lies below the gas's level. In RPBE, another of the path's saddles or minima gives a larger value, which is the one given.", "eV": {"r²SCAN+rVV10": 1.92, "HSE06-D3(BJ)": 1.84, "rev-vdW-DF2": 1.89, "RPBE": 3.36}, "agreement": "The slab's 3 methods with dispersion agree on the sign, and span 0.08 eV, or 4% of r²SCAN+rVV10's value. RPBE, without dispersion, has the same sign as r²SCAN+rVV10."}, {"quantity": "reverse barrier", "definition": "The energy of saddle 1 less that of the path's end. It's the largest such rise on the way back from the path's end. In RPBE, another of the path's saddles or minima gives a larger value, which is the one given.", "eV": {"r²SCAN+rVV10": 1.72, "HSE06-D3(BJ)": 1.7, "rev-vdW-DF2": 1.7, "RPBE": 2.0}, "agreement": "The slab's 3 methods with dispersion span 0.02 eV, or 1% of r²SCAN+rVV10's value.", "zero_point_term_to_add_eV": {"r²SCAN+rVV10": 0.03}}, {"quantity": "largest rise", "definition": "Each method's own largest rise from one state to a later one, between the reactants and the products, among the states that it calculated. In r²SCAN+rVV10 it's from the adsorbed complex to saddle 1.", "eV": {"r²SCAN+rVV10": 2.36, "HSE06-D3(BJ)": 2.37, "rev-vdW-DF2": 2.3, "RPBE": 3.36}, "agreement": "The slab's 3 methods with dispersion span 0.07 eV, or 3% of r²SCAN+rVV10's value.", "zero_point_term_to_add_eV": {"r²SCAN+rVV10": -0.03}}, {"quantity": "adsorption energy", "definition": "The energy of the adsorbed complex less that of the reactants apart. It's negative where the gas binds, before it reacts. Only places near the reacting sites were searched.", "eV": {"r²SCAN+rVV10": -0.44, "HSE06-D3(BJ)": -0.53, "rev-vdW-DF2": -0.4, "RPBE": 0.22}, "agreement": "The slab's 3 methods with dispersion agree on the sign, and span 0.13 eV, or 30% of r²SCAN+rVV10's value. RPBE, without dispersion, has the opposite sign to r²SCAN+rVV10."}, {"quantity": "reaction energy", "definition": "The energy of the products apart less that of the reactants apart. It's negative where the step releases energy. The surface after was relaxed from this path's end, and may not be in its lowest form.", "eV": {"r²SCAN+rVV10": 0.43, "HSE06-D3(BJ)": 0.4, "rev-vdW-DF2": 0.4, "RPBE": 1.24}, "agreement": "The slab's 3 methods with dispersion agree on the sign, and span 0.03 eV, or 7% of r²SCAN+rVV10's value. RPBE, without dispersion, has the same sign as r²SCAN+rVV10."}, {"quantity": "reaction energy to the lowest product found", "definition": "The same equation's energy, to the lowest product of a separate search over sites and conformers, which a learned potential proposed and DFT relaxed. No path to that product was calculated. This case's series take this value. Its route or site, before it relaxed: at an OH bonded to two Al, with the proton of a neighbour, an OH bonded to two Al. In it O114 is bonded to Si155, Al110 and Al100; O124 is bonded to H135, Al110 and Al103; H135 is bonded to O124; Si155 is bonded to O114, C168, C164 and C160.", "eV": {"r²SCAN+rVV10": -1.2, "HSE06-D3(BJ)": -1.24, "rev-vdW-DF2": -1.08, "RPBE": -0.14}, "agreement": "The slab's 3 methods with dispersion agree on the sign, and span 0.16 eV, or 13% of r²SCAN+rVV10's value. RPBE, without dispersion, has the same sign as r²SCAN+rVV10."}, {"quantity": "reaction energy before anything leaves", "definition": "The energy of the path's end less that of the reactants apart.", "eV": {"r²SCAN+rVV10": 0.2, "HSE06-D3(BJ)": 0.14, "rev-vdW-DF2": 0.2, "RPBE": 1.37}, "agreement": "The slab's 3 methods with dispersion agree on the sign, and span 0.06 eV, or 30% of r²SCAN+rVV10's value. RPBE, without dispersion, has the same sign as r²SCAN+rVV10."}, {"quantity": "desorption energy of what leaves", "definition": "The energy of the products apart less that of the path's end. It includes the surface's relaxation afterwards, and no barrier to it was searched for.", "eV": {"r²SCAN+rVV10": 0.24, "HSE06-D3(BJ)": 0.25, "rev-vdW-DF2": 0.21, "RPBE": -0.13}, "agreement": "The slab's 3 methods with dispersion agree on the sign, and span 0.04 eV, or 17% of r²SCAN+rVV10's value. RPBE, without dispersion, has the opposite sign to r²SCAN+rVV10.", "zero_point_term_to_add_eV": {"r²SCAN+rVV10": -0.04}}], "notes": ["No rate is given, since the barrier or the vibrations that were calculated don't support one.", "HSE06-D3(BJ)'s exact exchange is on VASP's coarser grid (PRECFOCK = Fast). "], "states": {"about": "All of these are r²SCAN+rVV10's, unless a key names another method. An atom's number is its place in the cell, and a bonded neighbour is any atom within about 1.3 times the sum of the covalent radii, which at a saddle can be a mere contact. Energies count from the surface before the step, with any arriving gas far away. An imaginary wavenumber is from DFT's curvature along a direction that the optimiser's model gave, so its size is roughly a lower limit. Stiff vibrations are the harmonic ones above 1300 cm⁻¹, of the atoms around the reacting bonds alone. A slab's gap and edges are those of the whole thin slab at its k-points, surface states and underside included, so they aren't the material's own. Where a molecule has no bound empty level, its LUMO is a state of its box. The dipole is the whole cell's, and is positive where its positive end is on top. Bader's charges are from VASP's smooth valence density, in basins that critic2 found, and in tests lay up to 0.23 e from those of our DFT code (about 6% of Si's, and 10% of H's). ", "in_order": [{"state": "the surface before the step", "is": "a minimum", "lengths_Å": {"O114–H135": 0.96}, "stiff_vibrations_per_cm": [3583, 3807], "bonded_neighbours_Å": {"O114": "H135 0.96, Al110 1.83, Al100 1.94", "O128": "H151 0.97, Al109 1.82, Al100 1.92", "H135": "O114 0.96"}, "bader_charges_e": {"O114": -1.45, "O128": -1.53, "H135": 0.61}, "gap_eV": {"r²SCAN+rVV10": 4.97, "HSE06-D3(BJ)": 5.65}, "band_edges_from_the_vacuum_eV": {"r²SCAN+rVV10": {"highest_filled": -5.57, "lowest_empty": -0.6}, "HSE06-D3(BJ)": {"highest_filled": -6.32, "lowest_empty": -0.67}}, "dipole_e_Å": 0.85}, {"state": "the arriving gas", "is": "a molecule of SiC₄H₁₂", "lengths_Å": {"Si155–C156": 1.87}, "stiff_vibrations_per_cm": [1449, 1449, 3014, 3093, 3097], "bonded_neighbours_Å": {"Si155": "C160 1.87, C164 1.87, C156 1.87, C168 1.87", "C156": "H158 1.09, H159 1.09, H157 1.09, Si155 1.87"}, "bader_charges_e": {"Si155": 2.8, "C156": -0.6}, "homo_lumo_gap_eV": {"r²SCAN+rVV10": 7.05, "HSE06-D3(BJ)": 7.36}}, {"state": "the adsorbed complex", "is": "a minimum off the path, the lowest that was found with the gas whole, which may lie at another site", "energy_eV": -0.44, "lengths_Å": {"Si155–C156": 1.87, "H163–H147": 2.02, "H157–O128": 2.39}, "stiff_vibrations_per_cm": [1446, 1469, 2991, 3073, 3081, 3575, 3802], "bonded_neighbours_Å": {"O128": "H151 0.97, Al109 1.82, Al100 1.92", "H147": "O120 0.96", "Si155": "C164 1.87, C156 1.87, C160 1.88, C168 1.88", "C156": "H159 1.10, H157 1.10, H158 1.10, Si155 1.87", "H157": "C156 1.10", "H163": "C160 1.10"}, "bader_charges_e": {"O128": -1.52, "H147": 0.64, "Si155": 2.8, "C156": -0.75, "H157": 0.05, "H163": 0.03, "sum over the atoms from the gas": 0.0}, "gap_eV": {"r²SCAN+rVV10": 4.89, "HSE06-D3(BJ)": 5.51}, "dipole_e_Å": 0.83}, {"state": "the path's start", "is": "a minimum", "energy_eV": -0.33, "lengths_Å": {"H135–C156": 2.63, "Si155–O128": 4.32, "O114–H135": 0.96, "Si155–C156": 1.88}}, {"state": "saddle 1", "is": "a saddle", "energy_eV": 1.92, "lengths_Å": {"H135–C156": 1.88, "Si155–O128": 2.11, "O114–H135": 0.96, "Si155–C156": 1.99}, "angles_deg": {"O114–H135–C156": 164, "Si155–C156–H135": 100, "C156–Si155–O128": 92}, "stiff_vibrations_per_cm": [1469, 1510, 2961, 3034, 3057, 3437, 3731], "bonded_neighbours_Å": {"O114": "H135 0.96, Al110 1.80, Al100 1.86", "O128": "H151 0.98, Al109 1.92, Si155 2.11", "H135": "O114 0.96", "Si155": "C160 1.92, C168 1.92, C164 1.96, C156 1.99, O128 2.11", "C156": "H157 1.10, H159 1.10, H158 1.10, Si155 1.99"}, "bader_charges_e": {"O114": -1.52, "O128": -1.51, "H135": 0.67, "Si155": 2.79, "C156": -0.57}, "gap_eV": {"r²SCAN+rVV10": 4.11, "HSE06-D3(BJ)": 4.6}, "dipole_e_Å": 0.35, "other_bonds_since_the_reactants": "Al100–O128 parted"}, {"state": "intermediate 1", "is": "a minimum", "energy_eV": 1.77, "lengths_Å": {"H135–C156": 2.3, "Si155–O128": 1.84, "O114–H135": 0.96, "Si155–C156": 1.98}, "other_bonds_since_the_reactants": "Al100–O128 parted"}, {"state": "saddle 2", "is": "a saddle", "energy_eV": 1.92, "lengths_Å": {"H135–C156": 1.82, "Si155–O128": 1.78, "O114–H135": 1.0, "Si155–C156": 2.58}, "angles_deg": {"O114–H135–C156": 162, "Si155–C156–H135": 76, "C156–Si155–O128": 100}, "stiff_vibrations_per_cm": [1319, 1437, 1464, 2934, 2990, 3017, 3051, 3241], "bonded_neighbours_Å": {"O114": "H135 1.00, Al110 1.78, Al100 1.84", "O128": "H151 1.00, Si155 1.78, Al109 1.97", "H135": "O114 1.00", "Si155": "O128 1.78, C168 1.89, C160 1.89, C164 1.94", "C156": "H157 1.10, H158 1.10, H159 1.10"}, "bader_charges_e": {"O114": -1.54, "O128": -1.56, "H135": 0.65, "Si155": 2.79, "C156": -0.44}, "gap_eV": {"r²SCAN+rVV10": 3.51, "HSE06-D3(BJ)": 3.95}, "dipole_e_Å": 0.35, "other_bonds_since_the_reactants": "Al100–O128 parted"}, {"state": "the path's end", "is": "a minimum", "energy_eV": 0.2, "lengths_Å": {"H135–C156": 1.09, "Si155–O128": 1.71, "O114–H135": 2.38, "Si155–C156": 4.42}, "bonded_neighbours_Å": {"O114": "Al110 1.74, Al100 1.79", "O128": "H151 1.00, Si155 1.71, Al109 1.96", "H135": "C156 1.09", "Si155": "O128 1.71, C160 1.86, C168 1.86, C164 1.88", "C156": "H157 1.09, H158 1.09, H159 1.09, H135 1.09"}, "bader_charges_e": {"O114": -1.6, "O128": -1.57, "H135": 0.08, "Si155": 2.9, "C156": 0.04}, "gap_eV": {"r²SCAN+rVV10": 3.99, "HSE06-D3(BJ)": 4.69}, "dipole_e_Å": 0.84, "other_bonds_since_the_reactants": "Al100–O128 parted"}, {"state": "the surface after the step", "is": "a minimum", "lengths_Å": {"Si155–O128": 1.71}, "stiff_vibrations_per_cm": [1336, 3146], "bonded_neighbours_Å": {"O114": "Al110 1.74, Al100 1.79", "O128": "H151 1.00, Si155 1.71, Al109 1.96", "Si155": "O128 1.71, C160 1.86, C168 1.86, C164 1.88"}, "bader_charges_e": {"O114": -1.6, "O128": -1.57, "Si155": 2.9}, "gap_eV": {"r²SCAN+rVV10": 3.96, "HSE06-D3(BJ)": 4.63}, "band_edges_from_the_vacuum_eV": {"r²SCAN+rVV10": {"highest_filled": -4.54, "lowest_empty": -0.58}, "HSE06-D3(BJ)": {"highest_filled": -5.34, "lowest_empty": -0.71}}, "dipole_e_Å": 0.85, "other_bonds_since_the_reactants": "Al100–O128 parted"}, {"state": "the leaving gas", "is": "a molecule of CH₄", "lengths_Å": {"H135–C156": 1.09}, "bonded_neighbours_Å": {"H135": "C156 1.09", "C156": "H159 1.09, H157 1.09, H135 1.09, H158 1.09"}, "bader_charges_e": {"H135": -0.03, "C156": 0.12}, "homo_lumo_gap_eV": {"r²SCAN+rVV10": 9.68, "HSE06-D3(BJ)": 10.15}}]}, "structures": {"about": "Positions in Å of the reacting groups and the atoms that hold them, with the vacuum along +z. The slab is periodic in its plane, so two bonded atoms may be printed a cell apart. The minima and saddles are r²SCAN+rVV10's.", "the path's start": "Al100 1.80 5.19 11.38; Al109 3.57 3.13 11.71; Al110 2.67 7.80 11.72; O114 1.54 6.67 12.59; O128 3.16 4.65 12.62; H135 1.90 6.41 13.44; H151 3.91 5.28 12.65; Si155 3.24 4.77 16.93; C156 2.18 6.03 16.03; H157 1.65 6.68 16.72; H158 1.43 5.53 15.40; H159 2.79 6.67 15.38; C160 2.14 3.62 17.91; H161 2.72 2.91 18.50; H162 1.50 4.18 18.60; H163 1.49 3.05 17.25; C164 4.21 3.78 15.67; H165 4.98 4.40 15.20; H166 3.54 3.45 14.87; H167 4.70 2.91 16.12; C168 4.42 5.67 18.08; H169 5.12 4.98 18.55; H170 3.88 6.19 18.87; H171 5.00 6.42 17.53", "saddle 1": "Al100 1.72 5.22 11.30; Al109 3.59 3.12 11.77; Al110 2.69 7.79 11.70; O114 1.56 6.63 12.49; O128 3.29 4.53 13.03; H135 1.81 6.39 13.39; H151 4.04 5.16 12.92; Si155 3.12 4.38 15.13; C156 1.76 5.84 15.19; H157 1.63 5.85 16.28; H158 0.74 5.73 14.80; H159 2.11 6.86 14.96; C160 1.80 3.16 15.81; H161 2.21 2.25 16.25; H162 1.10 3.62 16.52; H163 1.19 2.84 14.95; C164 4.48 2.97 15.18; H165 5.51 3.28 14.93; H166 4.28 1.99 14.72; H167 4.51 2.78 16.26; C168 4.35 5.55 16.03; H169 5.01 5.04 16.74; H170 3.91 6.42 16.53; H171 5.01 5.95 15.24", "saddle 2": "Al100 1.69 5.23 11.29; Al109 3.60 3.09 11.73; Al110 2.69 7.77 11.74; O114 1.61 6.59 12.52; O128 3.37 4.55 13.02; H135 1.57 6.30 13.48; H151 4.12 5.18 12.84; Si155 3.20 4.48 14.78; C156 0.94 5.69 15.07; H157 1.22 5.55 16.12; H158 -0.06 5.23 14.98; H159 0.76 6.77 14.98; C160 2.05 3.10 15.39; H161 2.56 2.13 15.45; H162 1.76 3.36 16.42; H163 1.13 3.00 14.81; C164 4.81 3.55 15.35; H165 5.78 4.00 15.09; H166 4.86 2.47 15.14; H167 4.77 3.61 16.45; C168 3.75 6.14 15.49; H169 3.63 6.10 16.58; H170 3.17 6.99 15.13; H171 4.82 6.30 15.30", "the path's end": "Al100 1.66 5.26 11.30; Al109 3.62 3.11 11.73; Al110 2.60 7.68 11.80; O114 1.60 6.50 12.59; O128 3.45 4.58 13.01; H135 0.80 7.39 14.64; H151 3.99 5.39 12.75; Si155 3.30 4.56 14.71; C156 0.25 7.65 15.56; H157 0.84 7.36 16.43; H158 -0.70 7.11 15.57; H159 0.06 8.72 15.61; C160 1.62 4.08 15.33; H161 1.72 3.87 16.40; H162 0.89 4.89 15.22; H163 1.23 3.19 14.83; C164 4.51 3.32 15.43; H165 5.56 3.55 15.21; H166 4.32 2.28 15.15; H167 4.41 3.36 16.52; C168 3.79 6.23 15.37; H169 3.70 6.22 16.46; H170 3.12 7.01 14.99; H171 4.83 6.48 15.13"}, "run_times": ["search for the step's paths with the learned potential PET-MAD and D3(BJ) (171 atoms): 11,360 s on 16 vCPUs (AMD EPYC).", "first guesses at the step's saddles with the learned potential PET-MAD and D3(BJ) (171 atoms): 770 s on 16 vCPUs (AMD EPYC).", "searches for saddles and their ends with a learned potential, and not DFT, 3 runs (171 atoms): 29 to 502 s each on one shared H100.", "turning groups about their bonds, with no energies: 5 s on 4 vCPUs (Intel Xeon).", "relaxations with a learned potential, and not DFT, 2 runs (166 to 171 atoms): 31 to 43 s each on one shared H100.", "checks of the proposed structures with the learned potential PET-MAD and D3(BJ), 2 runs (171 atoms): 36 to 359 s each on 8 vCPUs (Intel Xeon).", "r²SCAN+rVV10 relaxation in VASP, with the learned potential PET-MAD choosing the steps, 10 runs (154 to 171 atoms): 336 to 1,170 s each on 32 vCPUs (AMD EPYC, Intel Xeon).", "r²SCAN+rVV10 single point in VASP, after a rough start in RPBE, 15 runs (154 to 171 atoms): 263 to 679 s each on 32 vCPUs (AMD EPYC, Intel Xeon).", "r²SCAN+rVV10 relaxation of a molecule in VASP, with the learned potential PET-MAD choosing the steps, 3 runs (5 to 17 atoms): 98 to 226 s each on 8 vCPUs (AMD EPYC, Intel Xeon).", "r²SCAN+rVV10 single point of a molecule in VASP, after a rough start in RPBE, 3 runs (5 to 17 atoms): 97 to 136 s each on 8 vCPUs (AMD EPYC, Intel Xeon).", "r²SCAN+rVV10 search for saddles and their ends in VASP, with the learned potential PET-MAD choosing the steps (171 atoms): 16,088 s on 32 vCPUs (Intel Xeon).", "search for the lowest product with the learned potential PET-MAD and D3(BJ) (171 atoms): 1,079 s on 16 vCPUs (AMD EPYC).", "rev-vdW-DF2 single point in VASP, after a rough start in RPBE, 7 runs (154 to 171 atoms): 206 to 349 s each on 16 vCPUs (AMD EPYC, Intel Xeon).", "RPBE single point in VASP, after a rough start in RPBE, 7 runs (154 to 171 atoms): 194 to 292 s each on 16 vCPUs (AMD EPYC, Intel Xeon).", "HSE06-D3(BJ) single point in VASP, after a rough start in RPBE, 7 runs (154 to 171 atoms): 693 to 1,096 s each on 32 vCPUs (AMD EPYC, Intel Xeon).", "rev-vdW-DF2 single point of a molecule in VASP, after a rough start in RPBE, 2 runs (5 to 17 atoms): 35 to 68 s each on 8 vCPUs (AMD EPYC).", "RPBE single point of a molecule in VASP, after a rough start in RPBE, 2 runs (5 to 17 atoms): 19 to 35 s each on 8 vCPUs (AMD EPYC).", "HSE06-D3(BJ) single point of a molecule in VASP, after a rough start in RPBE, 2 runs (5 to 17 atoms): 26 to 61 s each on 8 vCPUs (AMD EPYC).", "r²SCAN+rVV10 force constants by finite differences in VASP, 6 runs (154 to 171 atoms): 4,406 to 11,076 s each on 32 vCPUs (AMD EPYC, Intel Xeon).", "r²SCAN+rVV10 force constants by finite differences in VASP, 2 runs (5 to 17 atoms): 650 to 2,624 s each on 8 vCPUs (AMD EPYC)."]}